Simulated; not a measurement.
{"material": "amorphous Al₀.₈Ta₀.₂O₁.₂₄N₀.₃₁ on 4H-SiC", "family": "amorphous insulators on GaN and silicon carbide", "design": {"channel": "4H-SiC", "host": "Al", "guest": "Ta", "share": 0.2, "nitrogen": 0.2}, "what": "one cell of amorphous Al₀.₈Ta₀.₂O₁.₂₄N₀.₃₁", "formula": "Al37Ta9N14O57", "method": "Quenched from the melt with the learned potential PET-MAD, which also gave the vibrations, and relaxed with its cell in r²SCAN (our DFT code). The gap with vibrations is from one snapshot, so its difference from the gap at rest is noisy. A gap is at Γ. It passes over one filled level for every 20 anions, and up to as many empty ones that are spread over fewer than ten atoms. The optical permittivity is from r²SCAN in VASP.", "check_against_measurements": {"summary": "Barriers for holes were compared with 18 photoemission values from three groups, mostly of simple oxides on GaN. A change of insulator within one group's values was 0.63 eV off, against 1.03 eV for predicting no change, but among the metal oxides alone it was hardly better than predicting no change. Barriers for electrons failed the same check (1.6 eV off, no better than no change), and oxynitrides, the interface's own dipole and the other properties are unchecked.", "properties": {"barrier for holes": {"bar": "missed, with an error in a change of 0.63 eV, where 0.5 was allowed and predicting no change gives 1.03", "least_change_taken_as_resolved": "0.65 eV"}}, "failed": {"barrier for electrons": "an error in a change of 1.63 eV, against a bar of 0.50 and 1.60 for predicting no change"}}, "known_limit": "Against 12 measured cases on GaN and SiC, ten of this method's conduction edges were within about 0.8 eV, as often high as low. MgO's was about 3 eV too low, and that of an oxide of Al and Ti 1.5 eV too high. So a change in the barrier for electrons between insulators was no better than predicting none.", "caveats": ["By our own rule, a cell is partly crystallised if its cations' strongest Bragg peak is over half a perfect crystal's. Glassy ones have 0.15 to 0.4 of it, and some lie between.", "The hybrid's gaps of these glasses can miss those of real films by about 2 eV either way. Silica's is 9.9 eV against a measured 8.9 (Afanas'ev and Stesmans, 2000), and MgO's barriers on GaN are 2.3 eV for holes and 0.1 for electrons, against a measured 1.2 and 2.8 (Supardan and colleagues, 2019)."], "quench_ps": 13.8, "partly_crystallised": false, "gap_ev": {"r2scan": 3.73, "hse06": 4.705, "dielectric_dependent_pbe0": 5.956, "dielectric_dependent_pbe0_with_vibrations": 5.938}, "cations": {"Al": {"anions_around": 4.297, "median_bond_angstrom": 1.815}, "Ta": {"anions_around": 5.444, "median_bond_angstrom": 1.983}}, "largest_force_left_ev_angstrom": 0.045, "structure_from_learned_potential": {"lattice_angstrom": [[11.3, 0.0, 0.0], [0.0, 11.3, 0.0], [0.0, 0.0, 11.3]], "sites_fractional": [["O", 0.1595, 0.2539, 0.9683], ["Al", 0.357, 0.4328, 0.945], ["O", 0.4287, 0.4017, 0.5851], ["O", 0.8415, 0.5772, 0.088], ["Al", 0.032, 0.9872, 0.4232], ["O", 0.7886, 0.2203, 0.466], ["Al", 0.909, 0.4748, 0.9886], ["O", 0.0528, 0.4796, 0.0771], ["O", 0.7337, 0.1756, 0.2465], ["Al", 0.2867, 0.3962, 0.5228], ["O", 0.8392, 0.8603, 0.7928], ["O", 0.7471, 0.7837, 0.5874], ["N", 0.6269, 0.9155, 0.9449], ["Ta", 0.6092, 0.0513, 0.5491], ["O", 0.4426, 0.527, 0.8439], ["O", 0.1764, 0.1403, 0.7519], ["O", 0.8012, 0.0241, 0.6182], ["O", 0.0324, 0.0254, 0.0502], ["Al", 0.5862, 0.7842, 0.562], ["Al", 0.0402, 0.3375, 0.565], ["O", 0.0983, 0.7055, 0.9184], ["O", 0.268, 0.9966, 0.6004], ["O", 0.2341, 0.5372, 0.5361], ["O", 0.3123, 0.7742, 0.466], ["N", 0.5524, 0.9253, 0.6469], ["Al", 0.6015, 0.8521, 0.2671], ["Ta", 0.8399, 0.6749, 0.238], ["O", 0.2045, 0.9147, 0.844], ["Al", 0.1673, 0.2882, 0.8081], ["Al", 0.8297, 0.1864, 0.6177], ["O", 0.0193, 0.7709, 0.7145], ["Al", 0.1313, 0.779, 0.2641], ["O", 0.059, 0.3783, 0.7345], ["Al", 0.1705, 0.24, 0.3505], ["Al", 0.502, 0.2942, 0.1417], ["O", 0.5385, 0.2923, 0.8204], ["N", 0.2807, 0.5494, 0.0233], ["Al", 0.4312, 0.6675, 0.7768], ["O", 0.9106, 0.8678, 0.4463], ["Ta", 0.1563, 0.6204, 0.0815], ["O", 0.2816, 0.7017, 0.7197], ["N", 0.293, 0.0406, 0.0808], ["O", 0.4108, 0.1755, 0.229], ["Al", 0.6651, 0.0912, 0.1419], ["N", 0.8975, 0.559, 0.8437], ["Al", 0.9142, 0.4362, 0.7316], ["O", 0.5605, 0.9904, 0.1974], ["Al", 0.8245, 0.4811, 0.447], ["N", 0.5546, 0.337, 0.304], ["Al", 0.1633, 0.7733, 0.7825], ["Al", 0.578, 0.4977, 0.3235], ["O", 0.8766, 0.8024, 0.9973], ["O", 0.1729, 0.2575, 0.1916], ["O", 0.1341, 0.8799, 0.3747], ["N", 0.4241, 0.0607, 0.8364], ["Al", 0.0585, 0.3092, 0.0803], ["Al", 0.3227, 0.6575, 0.5674], ["O", 0.2366, 0.6639, 0.2424], ["O", 0.6539, 0.1845, 0.6416], ["O", 0.1719, 0.8182, 0.1088], ["O", 0.9852, 0.1939, 0.5994], ["O", 0.6812, 0.9825, 0.4142], ["Al", 0.5182, 0.933, 0.8121], ["Ta", 0.174, 0.9516, 0.0136], ["O", 0.4873, 0.1325, 0.4692], ["N", 0.4882, 0.6608, 0.6206], ["O", 0.7994, 0.0168, 0.1005], ["Ta", 0.8827, 0.8786, 0.6147], ["O", 0.8023, 0.1091, 0.8934], ["O", 0.034, 0.9784, 0.585], ["Al", 0.4512, 0.4025, 0.7426], ["Al", 0.1307, 0.1164, 0.5968], ["Al", 0.2909, 0.0334, 0.7533], ["N", 0.8151, 0.3063, 0.7464], ["N", 0.9315, 0.0569, 0.3169], ["O", 0.3052, 0.3146, 0.3881], ["O", 0.0056, 0.7071, 0.211], ["O", 0.5465, 0.795, 0.4045], ["O", 0.1596, 0.097, 0.4273], ["Al", 0.2693, 0.2071, 0.0781], ["Al", 0.8156, 0.9431, 0.3462], ["Al", 0.5433, 0.5178, 0.5597], ["Al", 0.6586, 0.3158, 0.724], ["O", 0.1894, 0.2858, 0.5747], ["N", 0.4509, 0.5757, 0.3794], ["O", 0.5872, 0.1855, 0.0468], ["Ta", 0.7864, 0.9481, 0.9393], ["O", 0.7491, 0.3999, 0.9758], ["N", 0.7608, 0.8214, 0.2493], ["O", 0.6656, 0.4952, 0.4615], ["O", 0.305, 0.3649, 0.8049], ["O", 0.0369, 0.3068, 0.3986], ["O", 0.8636, 0.6172, 0.3874], ["O", 0.9506, 0.3257, 0.9603], ["Al", 0.4047, 0.0206, 0.2049], ["Al", 0.4406, 0.2415, 0.3691], ["Al", 0.932, 0.0821, 0.1581], ["Al", 0.4789, 0.1884, 0.921], ["N", 0.3903, 0.2911, 0.0195], ["O", 0.6282, 0.6572, 0.9732], ["O", 0.5333, 0.447, 0.0972], ["O", 0.9177, 0.4478, 0.5702], ["N", 0.4918, 0.7645, 0.1688], ["O", 0.8212, 0.3799, 0.3267], ["O", 0.6791, 0.5741, 0.2267], ["Al", 0.8219, 0.2641, 0.902], ["Al", 0.2704, 0.9313, 0.4524], ["O", 0.949, 0.2365, 0.1692], ["O", 0.6065, 0.4536, 0.688], ["Al", 0.5395, 0.7818, 0.0105], ["Ta", 0.9323, 0.7214, 0.8621], ["Al", 0.9077, 0.2362, 0.3314], ["Al", 0.698, 0.2813, 0.3496], ["Ta", 0.6691, 0.5262, 0.058], ["Ta", 0.403, 0.7186, 0.3149], ["O", 0.4564, 0.7897, 0.8705], ["O", 0.3555, 0.9352, 0.321]]}, "structure_after_r2scan": {"lattice_angstrom": [[11.625, -0.088, -0.228], [-0.088, 11.16, -0.052], [-0.228, -0.052, 11.086]], "sites_fractional": [["O", 0.1633, 0.2587, 0.9636], ["Al", 0.3589, 0.4341, 0.9423], ["O", 0.4244, 0.4019, 0.5817], ["O", 0.8436, 0.575, 0.0948], ["Al", 0.0331, 0.9855, 0.4222], ["O", 0.7311, 0.208, 0.5], ["Al", 0.9106, 0.4767, 0.9942], ["O", 0.0552, 0.4805, 0.0816], ["O", 0.7423, 0.1789, 0.2487], ["Al", 0.2835, 0.3953, 0.522], ["O", 0.8444, 0.86, 0.7915], ["O", 0.7481, 0.7826, 0.5829], ["N", 0.6325, 0.9177, 0.943], ["Ta", 0.6121, 0.0569, 0.5527], ["O", 0.4452, 0.5297, 0.846], ["O", 0.1789, 0.142, 0.7444], ["O", 0.8052, 0.0245, 0.6211], ["O", 0.0326, 0.0215, 0.0474], ["Al", 0.5875, 0.7828, 0.567], ["Al", 0.0357, 0.3485, 0.5567], ["O", 0.1025, 0.7086, 0.9159], ["O", 0.273, 0.9825, 0.5992], ["O", 0.2334, 0.5373, 0.5292], ["O", 0.3162, 0.7675, 0.4581], ["N", 0.5589, 0.9239, 0.6476], ["Al", 0.6043, 0.8626, 0.2806], ["Ta", 0.8443, 0.6814, 0.2417], ["O", 0.203, 0.9149, 0.8397], ["Al", 0.1722, 0.2921, 0.8031], ["Al", 0.831, 0.1856, 0.6246], ["O", 0.0182, 0.7706, 0.7099], ["Al", 0.1362, 0.7754, 0.2681], ["O", 0.0609, 0.3797, 0.7326], ["Al", 0.1655, 0.2425, 0.3509], ["Al", 0.5027, 0.2924, 0.1419], ["O", 0.5377, 0.3012, 0.83], ["N", 0.2796, 0.5496, 0.0167], ["Al", 0.4307, 0.67, 0.7779], ["O", 0.9113, 0.8687, 0.4408], ["Ta", 0.1623, 0.6186, 0.0786], ["O", 0.2818, 0.7017, 0.7186], ["N", 0.2889, 0.0388, 0.0758], ["O", 0.4033, 0.1768, 0.2244], ["Al", 0.6673, 0.0909, 0.1412], ["N", 0.8998, 0.5599, 0.8463], ["Al", 0.9185, 0.4317, 0.7373], ["O", 0.5586, 0.9964, 0.1981], ["Al", 0.8168, 0.4874, 0.456], ["N", 0.5559, 0.331, 0.3061], ["Al", 0.1632, 0.7715, 0.7753], ["Al", 0.5819, 0.4957, 0.3167], ["O", 0.8831, 0.8026, 0.9994], ["O", 0.1691, 0.2536, 0.189], ["O", 0.1367, 0.8799, 0.3802], ["N", 0.4222, 0.0599, 0.8356], ["Al", 0.063, 0.309, 0.0715], ["Al", 0.3232, 0.6567, 0.5662], ["O", 0.2363, 0.6584, 0.2442], ["O", 0.6333, 0.1583, 0.6869], ["O", 0.1749, 0.8164, 0.1133], ["O", 0.9754, 0.2038, 0.5864], ["O", 0.681, 0.9798, 0.4078], ["Al", 0.52, 0.938, 0.8103], ["Ta", 0.1699, 0.9473, 0.0111], ["O", 0.4884, 0.1328, 0.4695], ["N", 0.4855, 0.6592, 0.6216], ["O", 0.7988, 0.016, 0.1036], ["Ta", 0.8829, 0.8781, 0.6118], ["O", 0.8132, 0.107, 0.8951], ["O", 0.0316, 0.9845, 0.5868], ["Al", 0.4549, 0.4049, 0.7418], ["Al", 0.1181, 0.1258, 0.5925], ["Al", 0.2894, 0.0313, 0.7501], ["N", 0.8107, 0.3055, 0.7447], ["N", 0.9319, 0.0633, 0.3163], ["O", 0.3034, 0.3103, 0.388], ["O", 0.0035, 0.7171, 0.2201], ["O", 0.5434, 0.794, 0.4087], ["O", 0.1504, 0.1028, 0.4293], ["Al", 0.272, 0.2085, 0.0816], ["Al", 0.8145, 0.949, 0.3434], ["Al", 0.5393, 0.5167, 0.5536], ["Al", 0.6536, 0.3089, 0.729], ["O", 0.179, 0.2918, 0.568], ["N", 0.4565, 0.5688, 0.372], ["O", 0.5847, 0.1856, 0.0492], ["Ta", 0.7887, 0.9453, 0.9387], ["O", 0.7571, 0.3932, 0.9814], ["N", 0.7552, 0.8217, 0.2473], ["O", 0.6642, 0.5029, 0.4627], ["O", 0.308, 0.3662, 0.7974], ["O", 0.0348, 0.3157, 0.3858], ["O", 0.8658, 0.6175, 0.392], ["O", 0.9562, 0.3323, 0.948], ["Al", 0.4047, 0.0188, 0.2012], ["Al", 0.4371, 0.2421, 0.3697], ["Al", 0.9358, 0.0774, 0.1522], ["Al", 0.4759, 0.1901, 0.9204], ["N", 0.3893, 0.2924, 0.0194], ["O", 0.6337, 0.6589, 0.9773], ["O", 0.5408, 0.446, 0.0987], ["O", 0.9165, 0.4529, 0.5746], ["N", 0.4937, 0.7675, 0.1688], ["O", 0.8173, 0.3654, 0.3527], ["O", 0.6872, 0.5695, 0.2283], ["Al", 0.826, 0.2633, 0.9034], ["Al", 0.2767, 0.9236, 0.4521], ["O", 0.9475, 0.2367, 0.1521], ["O", 0.6038, 0.4468, 0.6833], ["Al", 0.5472, 0.7848, 0.0122], ["Ta", 0.9377, 0.7233, 0.8617], ["Al", 0.9088, 0.2432, 0.3088], ["Al", 0.6924, 0.2702, 0.3612], ["Ta", 0.674, 0.5228, 0.0573], ["Ta", 0.4093, 0.7143, 0.3098], ["O", 0.4597, 0.7933, 0.8722], ["O", 0.3543, 0.9364, 0.3188]]}, "run_times": ["r²SCAN and HSE06 on the channel's crystal in our DFT code (8 atoms): 8 s on 16 vCPUs (Intel Xeon).", "melt, quench and vibrations of the glass with PET-MAD, 6 runs (117 atoms): 1,070 to 2,501 s each on 4 vCPUs (AMD EPYC, Intel Xeon).", "r²SCAN relaxation of the glass in our DFT code, 6 runs (117 atoms): 149 to 456 s each on 16 vCPUs (Intel Xeon).", "levels of the glass in our DFT code, once with HSE06 and twice with dielectric-dependent PBE0, 6 runs (117 atoms): 219 to 464 s each on 16 vCPUs (Intel Xeon).", "melt and quench of the insulator on the channel with PET-MAD, 10 runs (291 atoms): 753 to 1,647 s each on 16 vCPUs (AMD EPYC, Intel Xeon).", "r²SCAN relaxation of the stack in our DFT code, 10 runs (387 atoms): 202 to 472 s each on 16 vCPUs (Intel Xeon)."]}